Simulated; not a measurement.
{"material": "amorphous MgO on Ge", "family": "amorphous oxides melted in DFT on cubic channels", "design": {"channel": "Ge", "host": "Mg", "guest": null, "share": 0.5, "nitrogen": 0}, "what": "one periodic stack of partly crystallised MgO and Ge(001), with two interfaces", "formula": "Mg80Ge88O96", "method": "A stack is periodic, with two abrupt interfaces on Ge(001), and has no native oxide, interlayer, hydrogen or fixed charge. The insulator has just enough extra anions to take the electrons of the faces' cut bonds. The insulator was first melted and quenched between the faces by the learned potential PET-MAD. It was melted again by Langevin dynamics in r²SCAN (420 eV, Γ point, steps of 3 fs, every mass set to 25 u), for 3.6 ps at 4500 K, and cooled over 8.1 ps. The channel was held as the potential had left it, and its outer three planes were freed below 1100 K. Then r²SCAN relaxed it for up to about eight steps at one k-point, with the channel's inner planes held, and lined up the two sides by the potentials at their atoms. The insulator's edges are medians over 6 cells of the glass alone, which PET-MAD quenched and r²SCAN relaxed. They are from PBE0 with 1/ε∞ of exact exchange, in one snapshot of PET-MAD's zero-point and 300 K vibrations. The channel's edges are HSE06's at r²SCAN's lattice, with the valence edge raised as spin–orbit coupling raises r²SCAN's. The code is our DFT code, but for the channel's lattice and spin–orbit shift and the glass's ε∞, which are VASP's.", "check_against_measurements": {"summary": "This method failed its check, on eight pairs whose measured values were already known, all by internal photoemission in one group. The insulator's conduction edge over the channel's valence edge was 0.46 eV off about its mean miss (root mean square), where 0.35 was asked. The same stacks gave about 0.6 without the DFT melt, and one value for every pair would give 0.22. The edge lay 0.4 eV too low on silicon, on average, with ZrO₂'s 0.9 eV too low, and 0.4 eV too high on Ge and GaAs. Barriers for holes weren't scored. The channel's gap, which the barrier for electrons subtracts, is unchecked, as are the density, the permittivity and the bonds.", "properties": {}}, "caveats": ["The channel's faces keep much of the shape that the potential gave them. In trials, about three quarters of silicon's bonds to the insulator outlasted the DFT melt, and a third of Ge's and GaAs's. A silica-rich glass may melt only in part, as half or more of a silica layer's bonds outlasted it too.", "A stack has a gap if r²SCAN gives it over 0.3 eV at its one k-point. The others are averaged in, and the mean is unsound if they are the majority.", "By our own rule, a cell is partly crystallised if its cations' strongest Bragg peak is over half a perfect crystal's. Glassy ones have 0.15 to 0.4 of it, and some lie between.", "The hybrid's gaps of these glasses can miss those of real films by about 2 eV either way. Silica's is 9.9 eV against a measured 8.9 (Afanas'ev and Stesmans, 2000)."], "this_stack": {"electron_barrier_ev": 1.622, "hole_barrier_ev": 3.42, "r2scan_gap_at_one_k_point_ev": 0.81}, "mean_of_all_stacks": {"electron_barrier_ev": 1.591, "hole_barrier_ev": 3.452, "percent_with_a_gap": 75.0}, "partly_crystallised": true, "strongest_bragg_peak_of_the_cations": 0.627, "mean_atom_of_the_channel_faces": {"bonds_to_insulator_anions": 2.125, "bonds_to_insulator_cations": 0.125, "bonds_along_the_face": 0.0, "share_with_under_four_bonds": 0.0}, "largest_force_left_ev_angstrom": 0.047, "without_the_dft_melt": {"electron_barrier_ev": 2.12, "hole_barrier_ev": 2.922}, "share_of_face_bonds_that_outlasted_the_dft_melt": 0.29, "share_of_insulator_bonds_that_outlasted_it": 0.13, "oxygen_oxygen_bonds": 0, "structure_from_learned_potential": {"lattice_angstrom": [[11.361, 0.0, 0.0], [0.0, 11.361, 0.0], [0.0, 0.0, 32.538]], "sites_fractional": [["Ge", 0.0265, 0.03, 0.4323], ["Ge", 0.2424, 0.2443, 0.4397], ["Ge", 0.9792, 0.4726, 0.4326], ["Ge", 0.2623, 0.791, 0.4379], ["Ge", 0.4922, 0.9822, 0.4348], ["Ge", 0.7585, 0.2783, 0.4377], ["Ge", 0.5162, 0.5515, 0.4388], ["Ge", 0.7393, 0.7434, 0.431], ["Ge", 0.1264, 0.3691, 0.3916], ["Ge", 0.3789, 0.1291, 0.3959], ["Ge", 0.129, 0.8873, 0.39], ["Ge", 0.3675, 0.6398, 0.394], ["Ge", 0.6161, 0.3906, 0.3965], ["Ge", 0.8704, 0.1346, 0.3938], ["Ge", 0.6236, 0.8758, 0.3888], ["Ge", 0.8765, 0.6234, 0.3919], ["Ge", 0.9995, 0.249, 0.3485], ["Ge", 0.2577, 0.0083, 0.3486], ["Ge", 0.0026, 0.7514, 0.3501], ["Ge", 0.2509, 0.5023, 0.3509], ["Ge", 0.502, 0.2549, 0.3518], ["Ge", 0.7526, 0.0035, 0.3497], ["Ge", 0.4973, 0.7506, 0.3478], ["Ge", 0.7487, 0.5007, 0.3494], ["Ge", 0.125, 0.125, 0.3055], ["Ge", 0.375, 0.375, 0.3055], ["Ge", 0.125, 0.625, 0.3055], ["Ge", 0.375, 0.875, 0.3055], ["Ge", 0.625, 0.125, 0.3055], ["Ge", 0.875, 0.375, 0.3055], ["Ge", 0.625, 0.625, 0.3055], ["Ge", 0.875, 0.875, 0.3055], ["Ge", 0.0, 0.0, 0.2619], ["Ge", 0.25, 0.25, 0.2619], ["Ge", 0.0, 0.5, 0.2619], ["Ge", 0.25, 0.75, 0.2619], ["Ge", 0.5, 0.0, 0.2619], ["Ge", 0.75, 0.25, 0.2619], ["Ge", 0.5, 0.5, 0.2619], ["Ge", 0.75, 0.75, 0.2619], ["Ge", 0.125, 0.375, 0.2182], ["Ge", 0.375, 0.125, 0.2182], ["Ge", 0.125, 0.875, 0.2182], ["Ge", 0.375, 0.625, 0.2182], ["Ge", 0.625, 0.375, 0.2182], ["Ge", 0.875, 0.125, 0.2182], ["Ge", 0.625, 0.875, 0.2182], ["Ge", 0.875, 0.625, 0.2182], ["Ge", 0.0, 0.25, 0.1746], ["Ge", 0.25, 0.0, 0.1746], ["Ge", 0.0, 0.75, 0.1746], ["Ge", 0.25, 0.5, 0.1746], ["Ge", 0.5, 0.25, 0.1746], ["Ge", 0.75, 0.0, 0.1746], ["Ge", 0.5, 0.75, 0.1746], ["Ge", 0.75, 0.5, 0.1746], ["Ge", 0.125, 0.125, 0.1309], ["Ge", 0.375, 0.375, 0.1309], ["Ge", 0.125, 0.625, 0.1309], ["Ge", 0.375, 0.875, 0.1309], ["Ge", 0.625, 0.125, 0.1309], ["Ge", 0.875, 0.375, 0.1309], ["Ge", 0.625, 0.625, 0.1309], ["Ge", 0.875, 0.875, 0.1309], ["Ge", 0.0051, 0.9941, 0.0878], ["Ge", 0.2459, 0.2507, 0.0845], ["Ge", 0.0078, 0.4974, 0.0859], ["Ge", 0.251, 0.7477, 0.0857], ["Ge", 0.5007, 0.0008, 0.0851], ["Ge", 0.7567, 0.2409, 0.0901], ["Ge", 0.5038, 0.4976, 0.0875], ["Ge", 0.7522, 0.7443, 0.0871], ["Ge", 0.1417, 0.3894, 0.0377], ["Ge", 0.3688, 0.1196, 0.0385], ["Ge", 0.146, 0.8945, 0.0429], ["Ge", 0.3735, 0.6097, 0.0421], ["Ge", 0.6374, 0.3668, 0.0496], ["Ge", 0.8761, 0.1188, 0.0457], ["Ge", 0.63, 0.8706, 0.0437], ["Ge", 0.8813, 0.6225, 0.0427], ["Ge", 0.9981, 0.2539, 0.0059], ["Ge", 0.3257, 0.983, 0.9777], ["Ge", 0.9987, 0.7732, 0.0064], ["Ge", 0.3009, 0.481, 0.98], ["Ge", 0.4996, 0.2663, 0.005], ["Ge", 0.7716, 0.9774, 0.9995], ["Ge", 0.4948, 0.7516, 0.0021], ["Ge", 0.7801, 0.4633, 0.0043], ["Mg", 0.4602, 0.6734, 0.9045], ["O", 0.2009, 0.7607, 0.488], ["O", 0.59, 0.3498, 0.7198], ["Mg", 0.0394, 0.1076, 0.671], ["O", 0.0614, 0.8473, 0.7757], ["O", 0.0636, 0.7091, 0.9617], ["O", 0.5528, 0.3207, 0.5462], ["O", 0.7988, 0.0316, 0.6211], ["O", 0.2729, 0.1581, 0.8874], ["O", 0.8663, 0.728, 0.8129], ["O", 0.4598, 0.5316, 0.7805], ["O", 0.2913, 0.3195, 0.4841], ["Mg", 0.1721, 0.9928, 0.7918], ["Mg", 0.1325, 0.8306, 0.6463], ["O", 0.7073, 0.9997, 0.9501], ["O", 0.3827, 0.79, 0.7873], ["O", 0.4682, 0.6928, 0.6287], ["O", 0.2083, 0.9318, 0.9428], ["Mg", 0.5463, 0.5778, 0.8302], ["O", 0.7222, 0.8006, 0.6416], ["Mg", 0.1925, 0.0843, 0.598], ["Mg", 0.0025, 0.8372, 0.7175], ["O", 0.3807, 0.5958, 0.857], ["O", 0.8751, 0.1063, 0.5326], ["O", 0.4339, 0.4987, 0.5767], ["Mg", 0.0773, 0.5899, 0.6367], ["Mg", 0.7394, 0.7406, 0.8533], ["O", 0.6643, 0.8899, 0.8692], ["O", 0.0644, 0.1655, 0.9668], ["Mg", 0.9245, 0.1456, 0.7774], ["Mg", 0.581, 0.399, 0.9365], ["Mg", 0.3702, 0.2249, 0.7614], ["O", 0.5563, 0.0444, 0.561], ["O", 0.803, 0.0984, 0.8792], ["Mg", 0.5657, 0.7792, 0.6693], ["Mg", 0.9169, 0.3161, 0.7156], ["Mg", 0.3675, 0.8204, 0.6098], ["O", 0.9042, 0.5586, 0.6438], ["Mg", 0.0881, 0.6374, 0.5137], ["Mg", 0.5605, 0.4008, 0.7743], ["O", 0.226, 0.5465, 0.5329], ["Mg", 0.2194, 0.7703, 0.7574], ["Mg", 0.2424, 0.3083, 0.6367], ["O", 0.6311, 0.6153, 0.8832], ["Mg", 0.4143, 0.9461, 0.7575], ["Mg", 0.2945, 0.7455, 0.8402], ["Mg", 0.8261, 0.442, 0.7866], ["O", 0.6999, 0.6133, 0.5633], ["O", 0.4345, 0.779, 0.5484], ["O", 0.0934, 0.6933, 0.8698], ["O", 0.3875, 0.8756, 0.4554], ["O", 0.9116, 0.4998, 0.8947], ["Mg", 0.0747, 0.8593, 0.8683], ["Mg", 0.4628, 0.3225, 0.5999], ["Mg", 0.7979, 0.7268, 0.5303], ["Mg", 0.9486, 0.5726, 0.7027], ["O", 0.8049, 0.5444, 0.7364], ["Mg", 0.7613, 0.6957, 0.7623], ["O", 0.5426, 0.8783, 0.7209], ["O", 0.5559, 0.1966, 0.6373], ["Mg", 0.5251, 0.8442, 0.8273], ["O", 0.8067, 0.0213, 0.7914], ["O", 0.3912, 0.3922, 0.6527], ["O", 0.5074, 0.9366, 0.6348], ["O", 0.7173, 0.2386, 0.4871], ["O", 0.2512, 0.9297, 0.733], ["Mg", 0.1432, 0.2768, 0.7225], ["O", 0.9894, 0.9704, 0.8989], ["O", 0.0012, 0.9371, 0.6688], ["O", 0.4229, 0.8338, 0.88], ["O", 0.3263, 0.1999, 0.5969], ["Mg", 0.674, 0.4925, 0.699], ["Mg", 0.8179, 0.9312, 0.9053], ["O", 0.1304, 0.1367, 0.4573], ["O", 0.6404, 0.638, 0.4534], ["O", 0.2392, 0.3394, 0.7666], ["Mg", 0.708, 0.2271, 0.7256], ["O", 0.7148, 0.3335, 0.9008], ["O", 0.8776, 0.3706, 0.4566], ["O", 0.6981, 0.5158, 0.9619], ["Mg", 0.2298, 0.7484, 0.952], ["O", 0.1881, 0.6174, 0.7861], ["Mg", 0.7239, 0.1646, 0.6452], ["O", 0.4445, 0.4069, 0.9834], ["Mg", 0.2077, 0.2227, 0.8306], ["O", 0.7031, 0.0687, 0.7017], ["O", 0.4969, 0.2672, 0.8014], ["Mg", 0.4632, 0.1141, 0.8237], ["O", 0.2328, 0.3909, 0.9418], ["Mg", 0.0425, 0.4276, 0.8597], ["O", 0.0146, 0.2753, 0.8891], ["Mg", 0.6929, 0.0388, 0.8376], ["Mg", 0.7036, 0.6701, 0.9353], ["Mg", 0.047, 0.1211, 0.5149], ["O", 0.7991, 0.2961, 0.6747], ["O", 0.4258, 0.1253, 0.7133], ["O", 0.0417, 0.2914, 0.5293], ["O", 0.0954, 0.0048, 0.5568], ["O", 0.4664, 0.3682, 0.8928], ["O", 0.2008, 0.698, 0.6139], ["Mg", 0.4871, 0.5398, 0.6523], ["Mg", 0.3182, 0.4587, 0.8914], ["O", 0.6755, 0.4457, 0.8207], ["Mg", 0.3112, 0.4982, 0.8074], ["O", 0.4447, 0.5484, 0.4865], ["Mg", 0.4197, 0.4136, 0.5217], ["Mg", 0.1539, 0.4039, 0.5084], ["O", 0.4243, 0.0238, 0.9372], ["O", 0.5553, 0.992, 0.7969], ["Mg", 0.6732, 0.4401, 0.5681], ["Mg", 0.0732, 0.8701, 0.5217], ["Mg", 0.5861, 0.309, 0.8532], ["Mg", 0.2843, 0.0379, 0.6875], ["Mg", 0.4321, 0.1977, 0.9111], ["Mg", 0.8833, 0.3442, 0.919], ["O", 0.1408, 0.4363, 0.6133], ["O", 0.04, 0.1739, 0.6151], ["O", 0.7118, 0.8713, 0.5441], ["Mg", 0.5514, 0.9141, 0.9161], ["O", 0.9722, 0.7392, 0.5361], ["Mg", 0.0202, 0.3274, 0.5875], ["Mg", 0.685, 0.1591, 0.9167], ["Mg", 0.4572, 0.0824, 0.6055], ["O", 0.2157, 0.9047, 0.8435], ["O", 0.831, 0.7518, 0.9084], ["O", 0.0434, 0.4278, 0.7159], ["O", 0.8341, 0.3597, 0.5768], ["O", 0.3106, 0.102, 0.7977], ["Mg", 0.9682, 0.1198, 0.8678], ["O", 0.9885, 0.9691, 0.4799], ["Mg", 0.5937, 0.1647, 0.5214], ["Mg", 0.2996, 0.9799, 0.8887], ["Mg", 0.7496, 0.4863, 0.8742], ["O", 0.5582, 0.753, 0.9511], ["Mg", 0.4783, 0.2735, 0.683], ["Mg", 0.8612, 0.2776, 0.5232], ["O", 0.3596, 0.8292, 0.9883], ["Mg", 0.8148, 0.9619, 0.5055], ["O", 0.8226, 0.2836, 0.7651], ["O", 0.2018, 0.1862, 0.6776], ["O", 0.5648, 0.0242, 0.4796], ["Mg", 0.157, 0.2478, 0.9214], ["Mg", 0.8175, 0.4132, 0.6329], ["O", 0.2563, 0.9523, 0.6332], ["Mg", 0.8979, 0.88, 0.788], ["O", 0.3286, 0.6024, 0.9424], ["Mg", 0.4974, 0.6869, 0.7546], ["Mg", 0.2692, 0.5476, 0.5913], ["Mg", 0.5435, 0.0234, 0.6849], ["O", 0.0046, 0.1722, 0.7248], ["Mg", 0.9735, 0.654, 0.9111], ["Mg", 0.5441, 0.9049, 0.5266], ["O", 0.5632, 0.6244, 0.7028], ["Mg", 0.8184, 0.9231, 0.6696], ["O", 0.8266, 0.8391, 0.7322], ["O", 0.91, 0.8996, 0.9832], ["Mg", 0.5296, 0.6521, 0.5741], ["O", 0.8821, 0.3505, 0.9805], ["Mg", 0.6682, 0.9329, 0.5987], ["Mg", 0.684, 0.9562, 0.7503], ["Mg", 0.9352, 0.0597, 0.5866], ["O", 0.801, 0.8092, 0.4732], ["O", 0.9816, 0.4855, 0.807], ["O", 0.2114, 0.399, 0.8479], ["O", 0.6609, 0.4908, 0.6357], ["O", 0.0672, 0.6991, 0.6903], ["Mg", 0.1139, 0.4671, 0.7687], ["O", 0.5593, 0.1361, 0.8728], ["O", 0.6234, 0.7175, 0.8005], ["Mg", 0.3406, 0.6708, 0.5146], ["O", 0.5641, 0.2276, 0.9572], ["Mg", 0.0465, 0.9952, 0.9538], ["Mg", 0.0288, 0.6574, 0.8142], ["O", 0.0588, 0.1207, 0.8155], ["O", 0.0582, 0.5154, 0.4754], ["Mg", 0.7599, 0.6443, 0.6215]]}, "structure_after_r2scan_melt": {"lattice_angstrom": [[11.361, 0.0, 0.0], [0.0, 11.361, 0.0], [0.0, 0.0, 32.538]], "sites_fractional": [["Ge", 0.0045, 0.0218, 0.4423], ["Ge", 0.2191, 0.2216, 0.4349], ["Ge", 0.989, 0.474, 0.4437], ["Ge", 0.2682, 0.7821, 0.4425], ["Ge", 0.4804, 0.9878, 0.4397], ["Ge", 0.7599, 0.2826, 0.4401], ["Ge", 0.4911, 0.5297, 0.4418], ["Ge", 0.7269, 0.7192, 0.4419], ["Ge", 0.1183, 0.3717, 0.3928], ["Ge", 0.3681, 0.1217, 0.3936], ["Ge", 0.1156, 0.8772, 0.3981], ["Ge", 0.3674, 0.64, 0.3939], ["Ge", 0.6119, 0.3864, 0.3976], ["Ge", 0.8674, 0.1321, 0.397], ["Ge", 0.6222, 0.8706, 0.3978], ["Ge", 0.8756, 0.6148, 0.3978], ["Ge", 0.9969, 0.2483, 0.3492], ["Ge", 0.2454, 0.994, 0.3507], ["Ge", 0.9976, 0.7486, 0.3523], ["Ge", 0.2482, 0.5024, 0.3516], ["Ge", 0.4976, 0.2492, 0.3509], ["Ge", 0.7489, 0.9964, 0.3529], ["Ge", 0.5031, 0.7512, 0.3487], ["Ge", 0.7484, 0.4959, 0.3511], ["Ge", 0.125, 0.125, 0.3055], ["Ge", 0.375, 0.375, 0.3055], ["Ge", 0.125, 0.625, 0.3055], ["Ge", 0.375, 0.875, 0.3055], ["Ge", 0.625, 0.125, 0.3055], ["Ge", 0.875, 0.375, 0.3055], ["Ge", 0.625, 0.625, 0.3055], ["Ge", 0.875, 0.875, 0.3055], ["Ge", 0.0, 0.0, 0.2619], ["Ge", 0.25, 0.25, 0.2619], ["Ge", 0.0, 0.5, 0.2619], ["Ge", 0.25, 0.75, 0.2619], ["Ge", 0.5, 0.0, 0.2619], ["Ge", 0.75, 0.25, 0.2619], ["Ge", 0.5, 0.5, 0.2619], ["Ge", 0.75, 0.75, 0.2619], ["Ge", 0.125, 0.375, 0.2182], ["Ge", 0.375, 0.125, 0.2182], ["Ge", 0.125, 0.875, 0.2182], ["Ge", 0.375, 0.625, 0.2182], ["Ge", 0.625, 0.375, 0.2182], ["Ge", 0.875, 0.125, 0.2182], ["Ge", 0.625, 0.875, 0.2182], ["Ge", 0.875, 0.625, 0.2182], ["Ge", 0.0, 0.25, 0.1746], ["Ge", 0.25, 0.0, 0.1746], ["Ge", 0.0, 0.75, 0.1746], ["Ge", 0.25, 0.5, 0.1746], ["Ge", 0.5, 0.25, 0.1746], ["Ge", 0.75, 0.0, 0.1746], ["Ge", 0.5, 0.75, 0.1746], ["Ge", 0.75, 0.5, 0.1746], ["Ge", 0.125, 0.125, 0.1309], ["Ge", 0.375, 0.375, 0.1309], ["Ge", 0.125, 0.625, 0.1309], ["Ge", 0.375, 0.875, 0.1309], ["Ge", 0.625, 0.125, 0.1309], ["Ge", 0.875, 0.375, 0.1309], ["Ge", 0.625, 0.625, 0.1309], ["Ge", 0.875, 0.875, 0.1309], ["Ge", 0.0034, 0.9965, 0.0856], ["Ge", 0.2459, 0.2552, 0.0834], ["Ge", 0.0006, 0.4978, 0.0881], ["Ge", 0.2438, 0.753, 0.0829], ["Ge", 0.4909, 0.0115, 0.0838], ["Ge", 0.7602, 0.2397, 0.085], ["Ge", 0.5068, 0.5004, 0.0866], ["Ge", 0.7468, 0.7555, 0.0859], ["Ge", 0.1399, 0.403, 0.0419], ["Ge", 0.3707, 0.1422, 0.0299], ["Ge", 0.1431, 0.9004, 0.0373], ["Ge", 0.3922, 0.6352, 0.0417], ["Ge", 0.6429, 0.3806, 0.0455], ["Ge", 0.8948, 0.1254, 0.0361], ["Ge", 0.6304, 0.8962, 0.0435], ["Ge", 0.8911, 0.6372, 0.0443], ["Ge", 0.0049, 0.2882, 0.9966], ["Ge", 0.3105, 0.0028, 0.9684], ["Ge", 0.9884, 0.7767, 0.9949], ["Ge", 0.3413, 0.522, 0.9816], ["Ge", 0.5191, 0.2978, 0.9932], ["Ge", 0.7727, 0.9813, 0.9928], ["Ge", 0.4946, 0.7874, 0.998], ["Ge", 0.7885, 0.4943, 0.0004], ["Mg", 0.219, 0.6438, 0.8964], ["O", 0.6872, 0.257, 0.4862], ["O", 0.5155, 0.7111, 0.7165], ["Mg", 0.6557, 0.1741, 0.6051], ["O", 0.9803, 0.826, 0.7215], ["O", 0.0268, 0.7289, 0.944], ["O", 0.6809, 0.7426, 0.5704], ["O", 0.5573, 0.2861, 0.5649], ["O", 0.3203, 0.0816, 0.8153], ["O", 0.5815, 0.0294, 0.7904], ["O", 0.5454, 0.301, 0.7937], ["O", 0.7934, 0.1836, 0.5584], ["Mg", 0.7816, 0.6304, 0.6057], ["Mg", 0.0007, 0.4185, 0.6763], ["O", 0.5986, 0.2616, 0.947], ["O", 0.6607, 0.7341, 0.7971], ["O", 0.0473, 0.572, 0.7167], ["O", 0.0308, 0.9914, 0.8643], ["Mg", 0.0894, 0.8751, 0.9081], ["O", 0.3741, 0.8866, 0.4627], ["Mg", 0.7117, 0.8999, 0.5986], ["Mg", 0.0796, 0.7115, 0.7556], ["O", 0.1001, 0.7468, 0.867], ["O", 0.7929, 0.7404, 0.4901], ["O", 0.7899, 0.2114, 0.7973], ["Mg", 0.7381, 0.4829, 0.679], ["Mg", 0.546, 0.8685, 0.7522], ["O", 0.3503, 0.6193, 0.9372], ["O", 0.0496, 0.2615, 0.9433], ["Mg", 0.3573, 0.6611, 0.748], ["Mg", 0.1625, 0.4617, 0.7531], ["Mg", 0.9025, 0.3492, 0.9135], ["O", 0.3996, 0.498, 0.4866], ["O", 0.8324, 0.9367, 0.8054], ["Mg", 0.3505, 0.0941, 0.6818], ["Mg", 0.3018, 0.2499, 0.8333], ["Mg", 0.9699, 0.8365, 0.6096], ["O", 0.5815, 0.4442, 0.7181], ["Mg", 0.6336, 0.1285, 0.5245], ["Mg", 0.6925, 0.3277, 0.7537], ["O", 0.088, 0.1577, 0.5667], ["Mg", 0.2102, 0.6204, 0.6782], ["Mg", 0.3088, 0.5352, 0.8227], ["O", 0.9511, 0.4709, 0.8742], ["Mg", 0.7367, 0.0453, 0.7609], ["Mg", 0.7898, 0.6377, 0.8247], ["Mg", 0.9847, 0.842, 0.8267], ["O", 0.6093, 0.6197, 0.4663], ["O", 0.6816, 0.3331, 0.6443], ["O", 0.7391, 0.4869, 0.7974], ["O", 0.53, 0.0346, 0.4879], ["O", 0.8786, 0.3771, 0.9767], ["Mg", 0.4751, 0.6962, 0.9028], ["Mg", 0.1075, 0.285, 0.6101], ["Mg", 0.4115, 0.8151, 0.6776], ["Mg", 0.6247, 0.5981, 0.752], ["O", 0.9726, 0.2328, 0.6505], ["Mg", 0.6749, 0.7523, 0.6768], ["O", 0.4742, 0.5501, 0.5663], ["O", 0.5919, 0.014, 0.5704], ["Mg", 0.4911, 0.7154, 0.8213], ["O", 0.2731, 0.385, 0.7957], ["O", 0.4703, 0.5598, 0.7902], ["O", 0.7546, 0.0806, 0.645], ["O", 0.728, 0.4956, 0.5592], ["O", 0.4432, 0.9785, 0.7174], ["Mg", 0.459, 0.9807, 0.6105], ["O", 0.2153, 0.6294, 0.7837], ["O", 0.8238, 0.778, 0.6402], ["O", 0.9954, 0.4115, 0.791], ["O", 0.2996, 0.3518, 0.558], ["Mg", 0.1081, 0.1623, 0.6852], ["Mg", 0.9654, 0.6422, 0.8897], ["O", 0.2374, 0.7132, 0.4891], ["O", 0.1203, 0.1186, 0.4593], ["O", 0.1825, 0.0214, 0.7124], ["Mg", 0.4211, 0.3982, 0.7557], ["O", 0.7347, 0.5568, 0.9533], ["O", 0.8775, 0.3754, 0.4642], ["O", 0.8111, 0.7242, 0.8784], ["Mg", 0.2907, 0.9225, 0.7506], ["O", 0.4241, 0.3957, 0.6397], ["Mg", 0.9315, 0.688, 0.6812], ["O", 0.2476, 0.4196, 0.9595], ["Mg", 0.4725, 0.5493, 0.6754], ["O", 0.4009, 0.2491, 0.7154], ["O", 0.2164, 0.4833, 0.875], ["Mg", 0.3832, 0.4582, 0.9054], ["O", 0.179, 0.9938, 0.9388], ["Mg", 0.8347, 0.3708, 0.8328], ["O", 0.7157, 0.3476, 0.8794], ["Mg", 0.6337, 0.1809, 0.8249], ["Mg", 0.747, 0.7275, 0.9379], ["Mg", 0.8863, 0.8395, 0.5276], ["O", 0.2614, 0.7745, 0.7114], ["O", 0.8835, 0.1879, 0.885], ["O", 0.4968, 0.131, 0.6426], ["O", 0.2672, 0.2767, 0.4823], ["O", 0.4267, 0.0371, 0.9342], ["O", 0.2388, 0.1951, 0.643], ["Mg", 0.402, 0.239, 0.6009], ["Mg", 0.1442, 0.062, 0.8203], ["O", 0.6999, 0.9032, 0.7219], ["Mg", 0.5702, 0.9494, 0.9163], ["O", 0.111, 0.7273, 0.6407], ["Mg", 0.7533, 0.338, 0.5379], ["Mg", 0.914, 0.0746, 0.6223], ["O", 0.1372, 0.2354, 0.8604], ["O", 0.5489, 0.8425, 0.8669], ["Mg", 0.317, 0.4972, 0.601], ["Mg", 0.6889, 0.6339, 0.5253], ["Mg", 0.2381, 0.7711, 0.8205], ["Mg", 0.1508, 0.8823, 0.6729], ["Mg", 0.7053, 0.855, 0.8395], ["Mg", 0.7217, 0.1721, 0.9092], ["O", 0.8462, 0.3649, 0.7187], ["O", 0.879, 0.9505, 0.5738], ["O", 0.3682, 0.6589, 0.6405], ["Mg", 0.0916, 0.4058, 0.8404], ["O", 0.9077, 0.5429, 0.6427], ["Mg", 0.5266, 0.7026, 0.5988], ["Mg", 0.0418, 0.1353, 0.9002], ["Mg", 0.102, 0.6535, 0.5212], ["O", 0.5311, 0.5346, 0.8815], ["O", 0.9296, 0.697, 0.7937], ["O", 0.1136, 0.3196, 0.7137], ["O", 0.1518, 0.4494, 0.6322], ["O", 0.0566, 0.9799, 0.634], ["Mg", 0.0461, 0.9676, 0.7479], ["O", 0.947, 0.9788, 0.4908], ["Mg", 0.2366, 0.4342, 0.5034], ["Mg", 0.8992, 0.0935, 0.83], ["Mg", 0.5795, 0.4523, 0.8281], ["O", 0.3598, 0.8576, 0.9831], ["Mg", 0.7959, 0.2306, 0.6739], ["Mg", 0.9371, 0.0924, 0.5399], ["O", 0.478, 0.4405, 0.9671], ["Mg", 0.8196, 0.7959, 0.7538], ["O", 0.6313, 0.5915, 0.6419], ["O", 0.6577, 0.1677, 0.721], ["O", 0.3378, 0.0777, 0.5665], ["Mg", 0.4567, 0.9759, 0.8306], ["Mg", 0.4591, 0.3992, 0.5349], ["O", 0.9863, 0.7199, 0.5599], ["Mg", 0.8957, 0.5222, 0.7549], ["O", 0.3485, 0.6908, 0.8587], ["Mg", 0.5362, 0.2932, 0.6767], ["Mg", 0.2782, 0.3514, 0.6801], ["Mg", 0.3644, 0.6598, 0.5317], ["O", 0.3149, 0.5078, 0.7134], ["Mg", 0.4763, 0.1823, 0.9097], ["Mg", 0.2369, 0.189, 0.5335], ["O", 0.399, 0.8336, 0.7904], ["Mg", 0.1979, 0.0466, 0.6046], ["O", 0.7811, 0.6327, 0.7194], ["O", 0.8453, 0.8401, 0.9759], ["Mg", 0.2732, 0.7629, 0.6033], ["O", 0.5733, 0.7778, 0.9478], ["Mg", 0.5969, 0.4478, 0.6016], ["Mg", 0.4969, 0.1419, 0.7515], ["Mg", 0.6232, 0.0182, 0.6801], ["O", 0.2181, 0.6137, 0.5656], ["O", 0.3692, 0.2946, 0.8878], ["O", 0.1379, 0.884, 0.7895], ["O", 0.405, 0.8056, 0.5624], ["O", 0.5644, 0.8631, 0.6428], ["Mg", 0.9737, 0.2698, 0.7581], ["O", 0.7137, 0.0211, 0.9445], ["O", 0.3045, 0.9207, 0.6361], ["Mg", 0.4441, 0.9539, 0.5329], ["O", 0.5928, 0.0957, 0.876], ["Mg", 0.1971, 0.3254, 0.913], ["Mg", 0.6288, 0.4384, 0.9209], ["O", 0.0119, 0.1097, 0.7804], ["O", 0.0771, 0.5024, 0.4879], ["Mg", 0.0593, 0.5927, 0.6062]]}, "structure_after_r2scan": {"lattice_angstrom": [[11.361, 0.0, 0.0], [0.0, 11.361, 0.0], [0.0, 0.0, 32.538]], "sites_fractional": [["Ge", 0.0064, 0.0184, 0.4434], ["Ge", 0.2203, 0.2243, 0.4373], ["Ge", 0.9899, 0.4708, 0.4427], ["Ge", 0.2712, 0.7786, 0.4418], ["Ge", 0.4838, 0.9854, 0.4399], ["Ge", 0.7589, 0.2856, 0.4409], ["Ge", 0.497, 0.5273, 0.4424], ["Ge", 0.7302, 0.7182, 0.441], ["Ge", 0.1191, 0.3684, 0.3938], ["Ge", 0.372, 0.1229, 0.3958], ["Ge", 0.1187, 0.878, 0.3989], ["Ge", 0.371, 0.6374, 0.3949], ["Ge", 0.616, 0.3855, 0.3969], ["Ge", 0.868, 0.1312, 0.3988], ["Ge", 0.6252, 0.8708, 0.3978], ["Ge", 0.8765, 0.6153, 0.3978], ["Ge", 0.9945, 0.2462, 0.3498], ["Ge", 0.2466, 0.9976, 0.3511], ["Ge", 0.9987, 0.7481, 0.3525], ["Ge", 0.2488, 0.5, 0.3516], ["Ge", 0.4986, 0.2507, 0.3516], ["Ge", 0.7497, 0.9999, 0.3524], ["Ge", 0.502, 0.7518, 0.3499], ["Ge", 0.7482, 0.4999, 0.3505], ["Ge", 0.125, 0.125, 0.3055], ["Ge", 0.375, 0.375, 0.3055], ["Ge", 0.125, 0.625, 0.3055], ["Ge", 0.375, 0.875, 0.3055], ["Ge", 0.625, 0.125, 0.3055], ["Ge", 0.875, 0.375, 0.3055], ["Ge", 0.625, 0.625, 0.3055], ["Ge", 0.875, 0.875, 0.3055], ["Ge", 0.0, 0.0, 0.2619], ["Ge", 0.25, 0.25, 0.2619], ["Ge", 0.0, 0.5, 0.2619], ["Ge", 0.25, 0.75, 0.2619], ["Ge", 0.5, 0.0, 0.2619], ["Ge", 0.75, 0.25, 0.2619], ["Ge", 0.5, 0.5, 0.2619], ["Ge", 0.75, 0.75, 0.2619], ["Ge", 0.125, 0.375, 0.2182], ["Ge", 0.375, 0.125, 0.2182], ["Ge", 0.125, 0.875, 0.2182], ["Ge", 0.375, 0.625, 0.2182], ["Ge", 0.625, 0.375, 0.2182], ["Ge", 0.875, 0.125, 0.2182], ["Ge", 0.625, 0.875, 0.2182], ["Ge", 0.875, 0.625, 0.2182], ["Ge", 0.0, 0.25, 0.1746], ["Ge", 0.25, 0.0, 0.1746], ["Ge", 0.0, 0.75, 0.1746], ["Ge", 0.25, 0.5, 0.1746], ["Ge", 0.5, 0.25, 0.1746], ["Ge", 0.75, 0.0, 0.1746], ["Ge", 0.5, 0.75, 0.1746], ["Ge", 0.75, 0.5, 0.1746], ["Ge", 0.125, 0.125, 0.1309], ["Ge", 0.375, 0.375, 0.1309], ["Ge", 0.125, 0.625, 0.1309], ["Ge", 0.375, 0.875, 0.1309], ["Ge", 0.625, 0.125, 0.1309], ["Ge", 0.875, 0.375, 0.1309], ["Ge", 0.625, 0.625, 0.1309], ["Ge", 0.875, 0.875, 0.1309], ["Ge", 0.0065, 0.9946, 0.0845], ["Ge", 0.2469, 0.2523, 0.0826], ["Ge", 0.006, 0.4948, 0.0873], ["Ge", 0.2445, 0.7527, 0.0832], ["Ge", 0.4938, 0.0115, 0.0836], ["Ge", 0.761, 0.2393, 0.0853], ["Ge", 0.5072, 0.4978, 0.0866], ["Ge", 0.7507, 0.7477, 0.0857], ["Ge", 0.1487, 0.4045, 0.0393], ["Ge", 0.3739, 0.1369, 0.0299], ["Ge", 0.1417, 0.8955, 0.0345], ["Ge", 0.3891, 0.6297, 0.0424], ["Ge", 0.6479, 0.3799, 0.0448], ["Ge", 0.8914, 0.1208, 0.036], ["Ge", 0.6267, 0.8836, 0.044], ["Ge", 0.8905, 0.6269, 0.0431], ["Ge", 0.0096, 0.2823, 0.9978], ["Ge", 0.3028, 0.9955, 0.9697], ["Ge", 0.9904, 0.767, 0.9957], ["Ge", 0.3336, 0.5096, 0.9836], ["Ge", 0.5231, 0.2941, 0.9932], ["Ge", 0.7695, 0.968, 0.9958], ["Ge", 0.4908, 0.7807, 0.9974], ["Ge", 0.7869, 0.4864, 0.9992], ["Mg", 0.2165, 0.6381, 0.8987], ["O", 0.6816, 0.2616, 0.4868], ["O", 0.515, 0.7105, 0.7176], ["Mg", 0.665, 0.1737, 0.6051], ["O", 0.9882, 0.8334, 0.7193], ["O", 0.0351, 0.7218, 0.9447], ["O", 0.6812, 0.7413, 0.5712], ["O", 0.5662, 0.2877, 0.5662], ["O", 0.3199, 0.0818, 0.8125], ["O", 0.5843, 0.0204, 0.794], ["O", 0.5405, 0.2996, 0.7939], ["O", 0.7945, 0.1829, 0.557], ["Mg", 0.7846, 0.628, 0.6057], ["Mg", 0.0087, 0.4286, 0.6794], ["O", 0.6033, 0.2603, 0.9459], ["O", 0.6522, 0.7519, 0.7958], ["O", 0.049, 0.5772, 0.7177], ["O", 0.0295, 0.9858, 0.8644], ["Mg", 0.0838, 0.8683, 0.9089], ["O", 0.3787, 0.8823, 0.4619], ["Mg", 0.7147, 0.8972, 0.5984], ["Mg", 0.0858, 0.7215, 0.7547], ["O", 0.0972, 0.7395, 0.8676], ["O", 0.794, 0.7424, 0.4895], ["O", 0.7887, 0.2181, 0.7984], ["Mg", 0.738, 0.4838, 0.6801], ["Mg", 0.5507, 0.867, 0.7529], ["O", 0.3419, 0.6097, 0.94], ["O", 0.0572, 0.2514, 0.9452], ["Mg", 0.3591, 0.6659, 0.7501], ["Mg", 0.1663, 0.4672, 0.7542], ["Mg", 0.9196, 0.3349, 0.916], ["O", 0.4116, 0.4979, 0.4881], ["O", 0.8331, 0.9484, 0.805], ["Mg", 0.3537, 0.0952, 0.6836], ["Mg", 0.3064, 0.2492, 0.8322], ["Mg", 0.977, 0.8317, 0.6089], ["O", 0.5879, 0.4464, 0.7193], ["Mg", 0.638, 0.1275, 0.5251], ["Mg", 0.6939, 0.3266, 0.7543], ["O", 0.092, 0.1604, 0.5682], ["Mg", 0.2162, 0.6247, 0.6791], ["Mg", 0.3113, 0.5355, 0.8249], ["O", 0.9508, 0.4584, 0.8768], ["Mg", 0.7338, 0.0563, 0.7628], ["Mg", 0.7796, 0.6606, 0.8246], ["Mg", 0.9808, 0.8439, 0.8281], ["O", 0.6155, 0.6193, 0.4652], ["O", 0.6864, 0.3331, 0.6449], ["O", 0.7374, 0.5037, 0.7978], ["O", 0.5319, 0.0346, 0.4882], ["O", 0.8837, 0.3729, 0.9762], ["Mg", 0.4664, 0.6895, 0.9057], ["Mg", 0.1114, 0.2822, 0.6129], ["Mg", 0.4158, 0.8204, 0.6794], ["Mg", 0.6237, 0.601, 0.7542], ["O", 0.9785, 0.2246, 0.6528], ["Mg", 0.6805, 0.7561, 0.6777], ["O", 0.4719, 0.5463, 0.5687], ["O", 0.5935, 0.0141, 0.5708], ["Mg", 0.491, 0.7207, 0.8244], ["O", 0.2748, 0.3856, 0.7961], ["O", 0.4709, 0.5619, 0.793], ["O", 0.7615, 0.0826, 0.6458], ["O", 0.7316, 0.4971, 0.5605], ["O", 0.4427, 0.982, 0.7203], ["Mg", 0.4663, 0.9845, 0.6125], ["O", 0.2125, 0.6304, 0.7857], ["O", 0.8303, 0.776, 0.6401], ["O", 0.9901, 0.4178, 0.793], ["O", 0.3079, 0.3414, 0.5618], ["Mg", 0.1142, 0.1708, 0.6887], ["Mg", 0.9631, 0.6317, 0.8909], ["O", 0.2368, 0.7141, 0.4893], ["O", 0.1219, 0.1166, 0.4594], ["O", 0.181, 0.0263, 0.714], ["Mg", 0.4249, 0.3967, 0.757], ["O", 0.7336, 0.5458, 0.952], ["O", 0.8736, 0.3787, 0.4631], ["O", 0.8144, 0.7147, 0.8806], ["Mg", 0.2908, 0.9288, 0.7522], ["O", 0.4297, 0.3937, 0.6418], ["Mg", 0.9325, 0.6863, 0.6811], ["O", 0.2561, 0.4001, 0.9579], ["Mg", 0.4777, 0.5504, 0.6777], ["O", 0.4007, 0.2495, 0.7173], ["O", 0.2186, 0.4774, 0.8757], ["Mg", 0.3807, 0.4512, 0.9071], ["O", 0.1735, 0.9933, 0.9373], ["Mg", 0.8356, 0.3865, 0.8323], ["O", 0.6911, 0.3502, 0.868], ["Mg", 0.6396, 0.2074, 0.833], ["Mg", 0.7433, 0.72, 0.9364], ["Mg", 0.8888, 0.8385, 0.5274], ["O", 0.2567, 0.7762, 0.7139], ["O", 0.8797, 0.1801, 0.8897], ["O", 0.5007, 0.1335, 0.6445], ["O", 0.2601, 0.2833, 0.4853], ["O", 0.4192, 0.0352, 0.935], ["O", 0.2411, 0.1956, 0.6455], ["Mg", 0.4073, 0.2383, 0.6029], ["Mg", 0.1454, 0.0645, 0.822], ["O", 0.7039, 0.9095, 0.7239], ["Mg", 0.5621, 0.9445, 0.9172], ["O", 0.1194, 0.7272, 0.638], ["Mg", 0.7481, 0.3395, 0.5382], ["Mg", 0.9218, 0.0688, 0.6245], ["O", 0.1374, 0.2269, 0.861], ["O", 0.5388, 0.8509, 0.8657], ["Mg", 0.3211, 0.49, 0.6018], ["Mg", 0.6914, 0.6338, 0.5256], ["Mg", 0.2314, 0.769, 0.823], ["Mg", 0.1476, 0.8811, 0.6763], ["Mg", 0.6781, 0.901, 0.83], ["Mg", 0.7241, 0.1522, 0.9151], ["O", 0.8495, 0.3703, 0.7178], ["O", 0.8809, 0.95, 0.575], ["O", 0.3695, 0.6592, 0.6418], ["Mg", 0.0926, 0.4012, 0.8414], ["O", 0.914, 0.5418, 0.6414], ["Mg", 0.5277, 0.6989, 0.5998], ["Mg", 0.0478, 0.1199, 0.9032], ["Mg", 0.1005, 0.652, 0.5197], ["O", 0.5244, 0.5313, 0.8832], ["O", 0.9228, 0.7038, 0.7918], ["O", 0.116, 0.3266, 0.7169], ["O", 0.1575, 0.4497, 0.6362], ["O", 0.063, 0.9716, 0.6331], ["Mg", 0.0446, 0.9766, 0.7488], ["O", 0.9499, 0.9785, 0.4923], ["Mg", 0.2278, 0.4373, 0.5122], ["Mg", 0.9005, 0.1023, 0.8298], ["Mg", 0.5819, 0.4518, 0.8302], ["O", 0.3568, 0.8477, 0.9799], ["Mg", 0.8056, 0.2378, 0.6741], ["Mg", 0.938, 0.0921, 0.5413], ["O", 0.4775, 0.4348, 0.9692], ["Mg", 0.826, 0.806, 0.7514], ["O", 0.6324, 0.5906, 0.6428], ["O", 0.6557, 0.1729, 0.7217], ["O", 0.3429, 0.0748, 0.5679], ["Mg", 0.4465, 0.9737, 0.8291], ["Mg", 0.4637, 0.3968, 0.5355], ["O", 0.9894, 0.7175, 0.5595], ["Mg", 0.8967, 0.5388, 0.7581], ["O", 0.3446, 0.6902, 0.8603], ["Mg", 0.5422, 0.2886, 0.6797], ["Mg", 0.2853, 0.3546, 0.6815], ["Mg", 0.3635, 0.6526, 0.5313], ["O", 0.3196, 0.5102, 0.7149], ["Mg", 0.4772, 0.1784, 0.9103], ["Mg", 0.2414, 0.1883, 0.5363], ["O", 0.394, 0.831, 0.7904], ["Mg", 0.2032, 0.0479, 0.6077], ["O", 0.7818, 0.6428, 0.7186], ["O", 0.8476, 0.8343, 0.9768], ["Mg", 0.2795, 0.7742, 0.6083], ["O", 0.5706, 0.7701, 0.9479], ["Mg", 0.6012, 0.4435, 0.6039], ["Mg", 0.4939, 0.1424, 0.7559], ["Mg", 0.6302, 0.0228, 0.6813], ["O", 0.214, 0.5755, 0.5582], ["O", 0.3713, 0.288, 0.8873], ["O", 0.1334, 0.8862, 0.7916], ["O", 0.4018, 0.7992, 0.5641], ["O", 0.5693, 0.8665, 0.6448], ["Mg", 0.9793, 0.281, 0.7577], ["O", 0.7053, 0.0071, 0.9483], ["O", 0.3118, 0.9261, 0.6404], ["Mg", 0.446, 0.9522, 0.5341], ["O", 0.5981, 0.0947, 0.8775], ["Mg", 0.2033, 0.3121, 0.9114], ["Mg", 0.6318, 0.4339, 0.9182], ["O", 0.0172, 0.1208, 0.7812], ["O", 0.075, 0.5063, 0.4869], ["Mg", 0.064, 0.5863, 0.6054]]}, "definitions": "The barrier for holes is the channel's valence edge less the insulator's, and that for electrons is the insulator's conduction edge less the channel's. By our own rule, the glass's valence edge passes over one filled level for every 20 anions, which in oxides usually puts it 0.2 to 0.7 eV under the highest, and with nitrogen can put it further. Its conduction edge passes over up to as many empty levels that are spread over fewer than ten atoms.", "run_times": ["r²SCAN and HSE06 on the channel's crystal in our DFT code (8 atoms): 44 s on 16 vCPUs (Intel Xeon).", "melt, quench and vibrations of the glass with PET-MAD, 6 runs (132 atoms): 2,167 to 2,276 s each on 4 vCPUs (AMD EPYC).", "r²SCAN relaxation of the glass in our DFT code, 6 runs (132 atoms): 111 to 925 s each on 16 vCPUs (AMD EPYC, Intel Xeon).", "levels of the glass in our DFT code, once with HSE06 and twice with dielectric-dependent PBE0, 6 runs (132 atoms): 323 to 548 s each on 16 vCPUs (AMD EPYC).", "melt and quench of the insulator on the channel with PET-MAD, 4 runs (264 atoms): 1,335 to 1,858 s each on 16 vCPUs (AMD EPYC).", "r²SCAN dynamics of the stack in our DFT code, 156 runs (264 atoms): 769 to 4,934 s each on 16 vCPUs (AMD EPYC, Intel Xeon).", "r²SCAN relaxation of the stack in our DFT code, 8 runs (264 atoms): 199 to 454 s each on 16 vCPUs (AMD EPYC)."]}